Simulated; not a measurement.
{"formula": "CsNa3I4", "space_group": "Cmmm", "property": "refractive index and optical absorption", "method": {"name": "r²SCAN+rVV10 by independent particles, moved to HSE06's gap, without excitons, local fields, phonons or spin–orbit coupling", "program": "dft", "known_error": "In our tests on 54 crystals with direct gaps over 1.2 eV, it missed the refractive index measured below the gap by 3% on average, while Abbe numbers were about a quarter too high, and absorption near the edge was often only half the measured."}, "notes": ["The onsets rest on HSE06's gap, which is too narrow in such halides, and leave out excitons, which lower a real edge and so take back part of that error. In our tests on five, that gap lay from 1.5 eV under the measured edge of absorption to 0.3 above it.", "The remaining notes are on the crystal's structure and ground state.", "The gap of a halide in r²SCAN+rVV10 is typically 25 to 35% too narrow, by our tests.", "With spin–orbit coupling a gap in r²SCAN+rVV10 is usually too narrow, so it needn't be nearer the real one than the gap without."], "caution": "Some of these results are doubtful; see the notes after them.", "structure": {"cell": {"a": 9.747, "b": 13.562, "c": 4.702}, "sites": [["Cs", "2a", 0, 0, 0], ["Na", "2b", 0.5, 0, 0], ["Na", "4f", 0.25, 0.25, 0.5], ["I", "4h", 0.2842, 0, 0.5], ["I", "4i", 0, 0.2667, 0]], "relaxed_in": "r²SCAN+rVV10", "starting_structure": "a calculated one from the Alexandria database"}, "values": {"refractive_index_at_long_wavelengths": 1.81, "electronic_permittivity": 3.28, "refractive_index_at_589_nm": 1.86, "refractive_index_at_589_nm_by_polarisation": {"along a": 1.86, "along b": 1.86, "along c": 1.85}, "birefringence_at_long_wavelengths": 0.011, "birefringence_at_589_nm": 0.012, "abbe_number": 24, "onset_of_direct_absorption_at_1_per_μm_eV": 4.4, "onset_above_band_gap_eV": 0.07, "onset_of_direct_absorption_at_10_per_μm_eV": 5.39, "direct_absorption_at_589_nm_per_μm": 0, "efficiency_of_an_ideal_solar_cell_0.5_μm_thick_by_direct_absorption_percent": 0.0}, "ground_state": {"method": "r²SCAN+rVV10", "program": "dft", "energy_above_hull_meV_per_atom": 67, "magnetic_order": "none"}, "notes_on_the_results": {"notes": ["Every transition is moved up by 0.39 eV, which makes the least direct gap 4.33 eV, as in HSE06. That is also its band gap.", "The transition across r²SCAN+rVV10's least direct gap, at Γ, is allowed: its Kane energy 2|p|²/m is 1.84 eV, as a mean over polarisations (5.5 along a, 0.00 along b and 0.00 along c). Another strong transition lies only 0.07 eV higher, and isn't counted.", "The polarisations' onsets lie close together: their spread, from where one reaches 1 per μm to where all do, is 0.07 eV.", "Up to 11 eV, the mean ε₂, smoothed by 0.1 eV, has peaks of 5.7 at 6.7 eV and 5.8 at 8.4 eV.", "Spin–orbit coupling, which is left out, narrows the least direct gap by 0.33 eV, and may move the onsets by as much."]}, "run_times": {"this_property": ["HSE06 single point with band energies (8 atoms, 16 k-points, bands at 1 k-point): 15 s on 16 vCPUs (Intel Xeon).", "r²SCAN+rVV10 single point with independent-particle optics (8 atoms, 54 k-points, 105 bands, k·p interpolation between the k-points): 2.0 min on 4 vCPUs (Intel Xeon).", "r²SCAN+rVV10 single point with independent-particle optics (8 atoms, 54 k-points, 1 k-point for the optics, 25 empty bands): 21 s on 4 vCPUs (Intel Xeon).", "Together these used 13 vCPU-minutes."]}}